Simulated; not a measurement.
{"formula": "Hf3IrPd2Al3", "space_group": "P-62m", "property": "Bader charges", "method": {"name": "r²SCAN, with Bader's analysis of the density", "program": "our DFT code", "known_error": "In our tests on over 100 crystals, our DFT code's and VASP's mean charges of an element differed by 0.01 e in the median, and by about 0.3 e at most, in perchlorates, where our DFT code's match a calculation with all the electrons."}, "notes": ["A Bader charge is not an oxidation state: in a salt it's usually smaller, and in an alloy it also counts how the atoms share the space.", "Our own script averages the atoms' charges, and gives any maximum of the density on a bond between two like atoms of a non-metal or metalloid to those atoms.", "Electrons between the atoms, as in an electride, count as an atom's unless the density has a maximum there.", "The values leave out spin–orbit coupling."], "caution": "The crystal's structure or ground state is in some doubt; see the notes after the results.", "structure": {"cell": {"a": 6.951, "c": 3.723}, "sites": [["Hf", "3f", 0.4034, 0, 0], ["Ir", "1a", 0, 0, 0], ["Pd", "2d", "1/3", "2/3", 0.5], ["Al", "3g", 0.7487, 0, 0.5]], "relaxed_in": "r²SCAN", "starting_structure": "a calculated one from the Open Quantum Materials Database"}, "values": {"mean_charges_e": {"Hf": 1.68, "Ir": -4.05, "Pd": -2.74, "Al": 1.49}, "mean_basin_volumes_Å3": {"Hf": 14.2, "Ir": 32.7, "Pd": 27.2, "Al": 8.6}}, "ground_state": {"method": "r²SCAN", "program": "our DFT code", "energy_above_hull_meV_per_atom": 38, "magnetic_order": "none"}, "notes_on_the_results": {"notes": ["The remaining notes are on the crystal's structure and ground state.", "Started from a learned potential's guess instead, DFT relaxes the crystal into another form, with space group P-62m and 17.27 Å³ per atom, which is 15 meV per atom lower, and which the energy above the hull doesn't count."]}, "run_times": {"this_property": ["Our DFT code, r²SCAN single point with Bader charges (9 atoms, 686 k-points): 30 s on 4 vCPUs (AMD EPYC)."]}}